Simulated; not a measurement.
{"reaction": "AlMe(OH)2 → Al(OH)2 + Me", "what": "Loss of Me from dihydroxo(methyl)aluminium as a radical, in the gas", "ligands": {"Me": "methyl", "OH": "hydroxo"}, "about": "Each species is calculated as one uncharged molecule in vacuum, in its lowest form found, whatever its form in a real solid, liquid or vapour. Molecules are chosen to fill series, and some have never been made.", "series": ["Loss of Me from MMe(OH)2 as a radical, in the gas", "Loss of X from Al(OH)2X as a radical, in the gas", "Loss of Me from AlMeZ2 as a radical, in the gas", "Loss of Me from AlMeₙ(OH)₃₋ₙ as a radical, in the gas"], "method": {"program": "The DFT code, in Gaussian basis sets, with all electrons and scalar relativity (X2C).", "structures": "Shapes, conformers and spins were searched with the learned potential OrbMol-v2. The lowest few of each spin were then relaxed in PBE0-D3(BJ), which also gave the harmonic vibrations. That used x2c-TZVPPall on C and H, and the energies' basis on other atoms.", "energies": "Single points on those structures, each with a search for lower electronic states, in x2c-TZVPPall (quadruple zeta from K on) with added diffuse functions, and with no counterpoise correction. Open shells are unrestricted, and so is a singlet where that lowers it. Each species has the spin that is lowest in ωB97M-V, which is the main method. ωB97M(2) is a double hybrid.", "CCSD(T)": "On restricted Hartree–Fock orbitals, in x2c-TZVPPall, plus MP2's change on going to x2c-QZVPPall with added diffuse functions. Hf to Hg instead have cc-pwCVTZ-PP and cc-pwCVQZ-PP, with core potentials. The valence is correlated, with any shells just under it, and the rest is frozen. It isn't extrapolated to a complete basis.", "thermal_terms": "An ideal gas at 1 bar, of rigid rotors with PBE0-D3(BJ)'s unscaled harmonic vibrations. The entropy of modes under about 100 cm⁻¹ is damped by Grimme's formula. Only one conformer counts, so entropies and free energies of floppy molecules are rough. All the methods share these terms, and the spin–orbit shift.", "charges_and_bond_orders": "Intrinsic charges and spin populations come from the DFT code's own form of intrinsic atomic orbitals, and bond orders are Wiberg–Mayer indices in similar orbitals.", "spin_orbit_coupling": "Only degenerate radicals' first-order lowering is counted, from their PBE0 orbitals, or for a free atom from the DFT code's built-in PBE atom."}, "check_against_measurements": "This reaction counts as unchecked, as the check had too few cases like it. On 36 measured main-group bond enthalpies (nearly all to H, halogens or alkyls, and none of them to Ga or In), ωB97M-V is off by a mean of 10 kJ/mol (3.1%), and passes the marks that were set beforehand.", "check_of_the_search": "Of 139 random reactions that were searched again, with 2.5 times the effort and other random starts, 0 of 263 species and 2 of 32 saddles came out over 4 kJ/mol lower. The largest fall in a barrier was 41 kJ/mol (13%). The reaction enthalpies moved by a mean of 0.1 kJ/mol (0.04%). That leaves out 1 whose repeat hadn't ended.", "products_less_reactants": {"enthalpy_at_298_K_kJ_per_mol": {"ωB97M-V": 362.7, "PBE0-D3(BJ)": 338.6, "r²SCAN-D4": 324.0, "ωB97M(2)": 354.9, "CCSD(T)": 350.9}, "agreement": "The 5 values agree on its sign. They span 39 kJ/mol, or 11% of ωB97M-V's.", "its_parts_kJ_per_mol": {"ωB97M-V electronic energy": 376.0, "spin–orbit shift": 0.0, "PBE0-D3(BJ) zero-point energy": -17.9, "heating to 298 K": 4.6}, "PBE0-D3(BJ)_entropy_at_298_K_J_per_mol_K": 144, "ωB97M-V_Gibbs_energy_at_1_bar_kJ_per_mol": {"298 K": 320, "500 K": 290, "700 K": 260}, "D3(BJ)_dispersion's_part_of_PBE0's_value_kJ_per_mol": 4.2}, "the_broken_bond_in_PBE0-D3(BJ)": {"ligand": "Me", "distances_Å": {"Al–C": 1.938}, "bond_order": 0.82, "relaxed_force_constant_N_per_m": 243, "ligand's_intrinsic_charge_e": -0.38, "ligand's_Bader_charge_e": -0.73, "electronic_energy_to_part_the_unrelaxed_fragments_kJ_per_mol": 390, "their_relaxation_afterwards_kJ_per_mol": {"the rest": -1, "the ligand": -38}}, "ceilings_on_the_rate": {"method": "A rough ceiling, as no path was searched: the equilibrium constant, times the rate at which the two products would rejoin if every collision of hard spheres 5 Å across did so, and at most kT/h. A barrier to rejoining, a change of spin or the need to line up makes the real rate lower, perhaps by powers of ten. It's the forward rate alone, in the high-pressure limit, so a small molecule at a reactor's pressure can be far slower, and a surface far faster. The rates aren't checked against measurements, and an error of 10 kJ/mol changes one 8-fold at 300 °C. The methods share their entropies, whose error can be tenfold too, and isn't in the spread.", "200 °C": {"log10_of_the_rate_per_s": {"ωB97M-V": -22.4, "PBE0-D3(BJ)": -19.7, "r²SCAN-D4": -18.1, "ωB97M(2)": -21.5, "CCSD(T)": -21.1}, "spread_across_methods_in_powers_of_ten": 4.3, "in_ωB97M-V": {"set_by": "the products' parting", "ΔH_kJ_per_mol": 363, "log10_of_the_prefactor_of_exp(−ΔH/RT)_per_s": 17.6}}, "300 °C": {"log10_of_the_rate_per_s": {"ωB97M-V": -15.4, "PBE0-D3(BJ)": -13.2, "r²SCAN-D4": -11.9, "ωB97M(2)": -14.7, "CCSD(T)": -14.3}, "spread_across_methods_in_powers_of_ten": 3.5, "in_ωB97M-V": {"set_by": "the products' parting", "ΔH_kJ_per_mol": 362, "log10_of_the_prefactor_of_exp(−ΔH/RT)_per_s": 17.6}}, "400 °C": {"log10_of_the_rate_per_s": {"ωB97M-V": -10.5, "PBE0-D3(BJ)": -8.6, "r²SCAN-D4": -7.5, "ωB97M(2)": -9.9, "CCSD(T)": -9.6}, "spread_across_methods_in_powers_of_ten": 3.0, "in_ωB97M-V": {"set_by": "the products' parting", "ΔH_kJ_per_mol": 361, "log10_of_the_prefactor_of_exp(−ΔH/RT)_per_s": 17.5}}}, "species": [{"species": "AlMe(OH)2", "name": "dihydroxo(methyl)aluminium", "formula": "CH5AlO2", "spin": "singlet", "starts_relaxed": {"by the learned potential": 32, "by DFT, until clearly higher": 2}, "in_PBE0-D3(BJ)": {"bonds_to_the_centre": [{"ligand": "Me", "count": 1, "distances_Å": {"Al–C": 1.938}, "bond_order": 0.82, "relaxed_force_constant_N_per_m": 243, "ligand's_intrinsic_charge_e": -0.38}, {"ligand": "OH", "count": 2, "distances_Å": {"Al–O": 1.694}, "bond_order": 0.81, "relaxed_force_constant_N_per_m": 405, "ligand's_intrinsic_charge_e": -0.51}], "angles_degrees": {"C–Al–O": [119, 124], "O–Al–O": [117]}, "centre's_charge_e": {"intrinsic": 1.4, "Bader": 2.44}, "dipole_moment_D": 1.44, "highest_filled_level_eV": -8.46, "orbital_gap_eV": 7.77, "zero_point_energy_kJ_per_mol": 165.8, "entropy_at_298_K_J_per_mol_K": 332, "strongest_harmonic_infrared_bands_[cm⁻¹,km/mol]": [[331, 142], [383, 80], [642, 163], [835, 148], [914, 173]], "atoms_Å": "Al 0.000 0.000 0.000; C -1.473 -1.245 -0.191; H -2.411 -0.794 0.143; H -1.616 -1.548 -1.230; H -1.308 -2.143 0.407; O 1.110 -0.225 1.259; H 1.850 0.359 1.409; O 0.263 1.337 -1.015; H -0.291 1.562 -1.757"}}, {"species": "Al(OH)2", "name": "dihydroxoaluminium", "formula": "H2AlO2", "spin": "doublet", "⟨S²⟩_in_ωB97M-V": 0.751, "starts_relaxed": {"by the learned potential": 32, "by DFT, until clearly higher": 4}, "in_PBE0-D3(BJ)": {"bonds_to_the_centre": [{"ligand": "OH", "count": 2, "distances_Å": {"Al–O": 1.698}, "bond_order": 0.86, "relaxed_force_constant_N_per_m": 381, "ligand's_intrinsic_charge_e": -0.5}], "angles_degrees": {"O–Al–O": [116]}, "centre's_charge_e": {"intrinsic": 1.0, "Bader": 1.7}, "centre's_intrinsic_spin_population": 0.83, "dipole_moment_D": 2.29, "highest_filled_level_eV": -5.98, "orbital_gap_eV": 3.4, "zero_point_energy_kJ_per_mol": 69.7, "entropy_at_298_K_J_per_mol_K": 281, "strongest_harmonic_infrared_bands_[cm⁻¹,km/mol]": [[327, 147], [580, 176], [643, 198], [902, 97], [3973, 190]], "atoms_Å": "Al 0.000 0.000 0.000; O 0.151 1.330 -1.045; H 0.980 1.589 -1.441; O -1.558 -0.302 0.604; H -1.755 -1.022 1.197"}}, {"species": "Me", "name": "methyl radical", "formula": "CH3", "smiles": "[CH3]", "spin": "doublet", "⟨S²⟩_in_ωB97M-V": 0.753}], "run_times": ["search over shapes, conformers and spins, with the learned potential OrbMol-v2, 3 runs (4 to 9 atoms): 14 to 41 s each on 4 vCPUs (AMD EPYC, Intel Xeon).", "PBE0-D3(BJ) relaxations and vibrations, in the DFT code, 3 runs (4 to 9 atoms): 14 to 78 s each on 4 vCPUs (AMD EPYC, Intel Xeon).", "single points in four functionals, with PBE0's charges and bond orders, in the DFT code, 3 runs (4 to 9 atoms): 15 to 40 s each on 4 vCPUs (AMD EPYC).", "CCSD(T) in a triple-zeta basis, and MP2 in a quadruple-zeta one, in the DFT code (9 atoms): 21 s on 8 vCPUs (AMD EPYC).", "CCSD(T) in a triple-zeta basis, and MP2 in a quadruple-zeta one, in the DFT code, 2 runs (4 to 5 atoms): 4 to 14 s each on 4 vCPUs (AMD EPYC).", "PBE0-D3(BJ) single points of the two unrelaxed fragments, in the DFT code (5 atoms): 5 s on 4 vCPUs (AMD EPYC)."]}